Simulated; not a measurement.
{"formula": "NaAgZr2F11", "space_group": "P-1", "property": "a calculation that gave no result", "of": {"calculation": "magnetocrystalline anisotropy", "settings": {"functional": "r2SCAN", "self-consistent": false}}, "method": {"name": "magnetocrystalline anisotropy, for the crystal as relaxed in r²SCAN", "program": "dft"}, "notes": ["The remaining notes are on the crystal's structure and ground state.", "r²SCAN can choose the wrong magnetic order, or give one to a crystal that really has none."], "caution": "The crystal's structure or ground state is in some doubt; see the notes after the results.", "structure": {"cell": {"a": 5.563, "b": 5.894, "c": 7.83, "alpha": 111.41, "beta": 95.78, "gamma": 105.88}, "sites": [["Na", "1a", 0, 0, 0], ["Ag", "1g", 0, 0.5, 0.5], ["Zr", "2i", 0.4906, 0.2631, 0.7695], ["F", "1f", 0.5, 0, 0.5], ["F", "2i", 0.2236, 0.9351, 0.7385], ["F", "2i", 0.2744, 0.5089, 0.3413], ["F", "2i", 0.2248, 0.8069, 0.1163], ["F", "2i", 0.2029, 0.3566, 0.6615], ["F", "2i", 0.3568, 0.3395, 0.0265]], "relaxed_in": "r²SCAN", "starting_structure": "a measured one from the Crystallography Open Database"}, "ground_state": {"method": "r²SCAN", "program": "dft", "energy_above_hull_meV_per_atom": 26, "magnetic_order": "ferromagnetic", "kind_of_order_is_decided_in_this_method": false}, "notes_on_the_results": {"notes": ["The anisotropy is not settled, since second variation couldn't be solved, and self-consistent runs alone aren't made for an order of so low a symmetry. The finest k-mesh has 48 points, with a smearing of 0.05 eV.", "The remaining notes are on the crystal's structure and ground state.", "The crystal's relaxation moved far from the starting structure.", "The magnetic order is undecided, since the lowest states are too close to rank with confidence.", "Without a U, the gap in r²SCAN of a compound with moments on an open d shell can be several times too narrow."]}, "run_times": {"this_calculation": ["r²SCAN single point with force-theorem magnetic anisotropy, stopped by an error (15 atoms, 48 k-points, spin-polarised): 32 s on 16 vCPUs (AMD EPYC).", "r²SCAN single point (15 atoms, 48 k-points, spin-polarised): 15 s on 16 vCPUs (AMD EPYC).", "pymatgen, Ewald sums of magnetic dipoles: 1 s on 4 vCPUs (Intel Xeon).", "Together these used 13 vCPU-minutes."]}}